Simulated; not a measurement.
{"formula": "Ga3AlN4", "space_group": "Cm", "property": "vacancy", "of": {"defect": "Ga vacancy", "site": ["Ga", "2a", 0.2487, 0, 0.5817], "charge": 0}, "method": {"name": "r²SCAN supercell, relaxed in a fixed cell", "program": "dft", "known_error": "In 25 pure metals the vacancy's energy was 0.3 eV from the measured one on average and up to 1.1 eV off, and five vacancies other than O's in compounds with a gap were 0.2 to 1.1 eV too low; no alloy or metallic compound was checked, and of magnetic compounds only two oxides, whose O vacancies were 0.3 and 0.9 eV too high."}, "notes": ["It is in a supercell of 96 atoms that repeats every 11.0 Å.", "In the compound the chemical potential of Ga is at most its element's, and wherever it is lower, the vacancy costs less by as much.", "Only the neutral defect was calculated, though in a crystal with a gap a charged one may cost less.", "An element's sites are numbered in the order in which the structure lists them.", "The remaining notes are on the crystal's structure and ground state.", "The gap in r²SCAN is typically 20 to 30% too narrow, by our tests."], "caution": "Some of these results are doubtful; see the notes after them.", "structure": {"cell": {"a": 11.647, "b": 3.164, "c": 5.477, "beta": 118.05}, "sites": [["Ga", "2a", 0, 0, 0], ["Ga", "2a", 0.2487, 0, 0.5817], ["Ga", "2a", 0.498, 0, 0.4964], ["Al", "2a", 0.7482, 0, 0.0808], ["N", "2a", 0.1908, 0, 0.1837], ["N", "2a", 0.4379, 0, 0.7712], ["N", "2a", 0.6879, 0, 0.6937], ["N", "2a", 0.9332, 0, 0.2651]], "relaxed_in": "r²SCAN", "starting_structure": "an ordered model of a disordered alloy, made by putting other elements into a structure from the Materials Project or the Crystallography Open Database and relaxing it with the learned potential PET-OMat"}, "values": {"formation_energy_with_its_atom_put_in_its_element_eV": 7.46, "the_same_with_no_atom_moved_eV": 8.0, "element_as": "α-Ga (space group Cmce)", "change_of_net_moment_muB": 3.0}, "ground_state": {"method": "r²SCAN", "program": "dft", "energy_above_hull_meV_per_atom": 4, "magnetic_order": "none"}, "notes_on_the_results": {"notes": ["Of the sites that DFT relaxed, the cheapest is Ga2.", "Relaxing moves the nearest atoms: 4 N by 0.18 Å outwards.", "The crystal's gap in r²SCAN is 2.90 eV, and the vacancy leaves 3.0 empty states in it, about 1.1 eV above the valence band. Its filled levels lie up to about 0.1 eV above the valence band.", "Many real oxides, nitrides and halides trap a hole on one or two anions beside a cation's vacancy, and a functional without exact exchange tends to spread it. So such a vacancy's empty levels may lie much deeper in the gap, and nothing here shows that it is a shallow acceptor.", "A learned potential (PET-OMat) gave DFT its first guesses, and found no other low minimum by pushing the atoms around this vacancy. 12 further starting structures for DFT had a new bond between two of the vacancy's anions. Those gave no clearly lower form. Also relaxed: Ga1 from its first guess, 0.01 eV higher (its largest move is N's 0.19 Å); Ga3 from its first guess, 0.03 eV higher (its largest move is N's 0.17 Å); Ga1 from a starting structure with bonded anions, 1.78 eV higher (its largest move is N's 0.96 Å, its shortest new contact is N–N at 1.37 Å and its highest filled level lies about 1.1 eV above the valence band); Ga1 from a starting structure with bonded anions, 1.90 eV higher; Ga3 from a starting structure with bonded anions, 1.94 eV higher; Ga2 from a starting structure with bonded anions, 2.05 eV higher; Ga3 from a starting structure with bonded anions, 2.15 eV higher; Ga3 from a starting structure with bonded anions, 2.25 eV higher; Ga1 from a starting structure with bonded anions, 2.43 eV higher; Ga2 from a starting structure with bonded anions, 2.54 eV higher."]}, "run_times": {"this_property": ["The learned potential PET-OMat, relaxations of a supercell with a vacancy (95 atoms, 3 defect positions): 55 s on 16 vCPUs (AMD EPYC).", "r²SCAN relaxation in a fixed cell, 31 runs (9 k-points): from 35 s (95 atoms, 4 steps) to 2.4 min (95 atoms, spin-polarised, 7 steps) on 16 vCPUs (AMD EPYC), summing to 42 min.", "r²SCAN single point, 43 runs (95 atoms, spin-polarised): from 40 s to 2.3 min (both of those: 9 k-points) on 16 vCPUs, summing to 45 min.", "r²SCAN single point, 2 runs (8 atoms): 10 s (108 k-points) and 16 s (240 k-points) on 4 vCPUs (AMD EPYC).", "Together these used 23 vCPU-hours.", "Its runs, timed or not, include those on the perfect crystal, but not any shared ones behind its element's energy."]}}